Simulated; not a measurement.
{"material": "Yb on InAlAs₂(110)", "family": "semiconductors under one contact", "design": {"semiconductor": "InAlAs2", "face": "(110)", "contact": "Yb"}, "name": "Yb on InAlAs₂(110)", "semiconductor": "InAlAs2", "semiconductor_face": "(110)", "contact": "Yb", "contact_structure": "fcc", "contact_space_group": "Fm-3m", "spin": "none, so any magnetic order is left out", "terminating_element": null, "segregated_element": null, "method": "Periodic cells of alternating semiconductor and contact, each with two interfaces and its own orientation of the contact, which takes the strain. The learned potential PET-MAD chose each cell's endings and arrangement. Our DFT code then relaxed all but the semiconductor's middle in r²SCAN (PAW, 480 eV). A barrier joins r²SCAN's Fermi level to the bulk's HSE06 band edges through the electrostatic potential in that middle, with spin–orbit coupling in the valence edge. It and the interface energy are means of the cell's two interfaces. The interface energy is against the bulk semiconductor and the strained contact, whose strain energy is r²SCAN's, at the chemical potentials given, which are in the middle of any range that is left free, and against the pure element for any added atoms. What any stress in that crystal adds to their difference is taken out. The comparison with measurements doesn't test that strain energy. The interface energy with no reservoir has each cell at the potentials that favour it least, of those that the two crystals allow with the difference between the two mixed elements held as given. A relaxation has settled once its forces are under 0.12 eV/Å and the next step promises under 0.03 eV, or once they are under 0.35 eV/Å and two steps have gained under 0.03 eV.", "check_against_measurements": {"summary": "The calculated electron barriers were compared with 84 published values, for cleanly laid metals and a few silicides on 16 semiconductors, and their difference between two semiconductors under one contact was 0.42 eV off (root mean square), or 0.38 eV without two partly finished cases. Diamond, SiC, GaN and ZnO were then set aside, as their barriers had been 0.6 to 1.2 eV off in separate checks of changing the contact, and on the other eleven it was 0.30 eV off, against 0.58 eV for predicting none, with barriers that were 0.16 eV too low on average, and nearly 0.4 eV on ZnS, ZnTe and CdTe. The difference between two contacts on one III–V crystal was worse than predicting none, and so was that between two nitrides or other such compounds on Si or Ge. On Ge, counting a later comparison, six of the seven contacts that were calculated under 0.35 eV measure 0.49 to 0.60. The ordered alloys, InAs, GaSb, AlSb, AlP, BP, BAs, BeTe, CdSe, the polar faces of CdS, compound contacts on any of these but Si and Ge, hole barriers, interface energies and the effect of changing the face are unchecked.", "properties": {"electron barrier": {"bar": "missed, with an error in a change of 0.42 eV, against a bar of 0.40 and 1.50 for predicting no change, once two partly finished cases are counted", "least_change_taken_as_resolved": "0.45 eV"}}, "failed": {"a barrier's change between two contacts on one III–V crystal": "an error in a change of 0.22 eV, against a bar of 0.40 and 0.17 for predicting no change", "a barrier's change between two nitrides or other such compounds on Si or Ge": "an error in a change of 0.36 eV, against a bar of 0.40 and 0.26 for predicting no change"}}, "notes": ["arsenic's chemical potential is against its layers as r²SCAN relaxed them, which lie much further apart than in grey arsenic", "every interface is clean and at 0 K; the search lets the outer 3 to 4 Å of each crystal mix, which for a reactive metal can take up most or all of the contact, as that may be only 11 Å thick", "the search is short and can miss the lowest arrangement, and the barriers have no image lowering or band bending", "the k-mesh is shifted to leave out the zone's centre, so states at a band's very edge aren't sampled; a negative barrier means that the Fermi level lies in the band, and its size is rough", "VASP supplied the band edges' small steps from the k-mesh to the true extrema, and the spin–orbit shift", "the two mixed elements' chemical potentials differ as the energies of formation of InAs and AlAs do, or as nearly as the contact allows", "InAlAs₂ is an ordered crystal, which stands for the alloy with equal parts"], "caution": "Some of these results are doubtful; see the notes after them.", "electron_barrier_eV": 0.16, "hole_barrier_eV": 1.2, "hse06_band_gap_eV": 1.36, "interface_energy_J_per_m2": -2.97, "interface_energy_with_no_reservoir_J_per_m2": -2.72, "values_are": "means over the cells", "cells_without_a_result": 0, "barrier_standard_error_eV": 0.14, "barrier_standard_error_is": "from the 0.14 eV by which such a contact's cells usually scatter", "chemical_potentials_against_the_elements_eV": {"In": -0.37, "Al": -0.85, "As": -0.37, "Yb": 0.0}, "cells": [{"contact_face": "(110)", "contact_strains_percent": [-1.7, -2.1], "area_angstrom2": 73.6, "formula": "Al20As45In19Yb28", "electron_barrier_eV": 0.16, "hole_barrier_eV": 1.2, "interface_energy_J_per_m2": -2.97, "rough_electron_barriers_at_the_semiconductors_upper_and_lower_faces_from_the_field_in_its_middle_eV": [0.06, 0.25], "k_mesh": [4, 4, 1], "largest_force_eV_per_angstrom": 0.102, "relaxation_settled": true, "thickest_mixed_layer_angstrom": 6.5, "contact_atoms": 28, "contact_atoms_over_3.6_angstrom_from_the_semiconductors": 0, "structure_from_the_learned_potential": {"lattice_angstrom": [[4.156, 5.901, 0.0], [-8.311, 5.901, 0.0], [1.115, -0.013, 42.543]], "species": ["As", "As", "In", "Yb", "As", "Yb", "Yb", "Yb", "Yb", "As", "As", "As", "Yb", "Yb", "As", "Al", "Yb", "Al", "Al", "As", "As", "In", "As", "In", "In", "Al", "Al", "Al", "As", "As", "As", "As", "As", "As", "In", "In", "In", "Al", "As", "Al", "As", "Al", "As", "As", "As", "As", "In", "In", "In", "Al", "As", "Al", "As", "Al", "As", "As", "As", "As", "In", "In", "In", "Al", "As", "Al", "As", "Al", "As", "As", "As", "As", "In", "In", "In", "Al", "Al", "Al", "As", "As", "As", "In", "As", "Al", "As", "Yb", "Yb", "Yb", "Yb", "In", "As", "As", "As", "Al", "As", "Yb", "Yb", "Yb", "In", "Yb", "As", "As", "Yb", "Yb", "Yb", "Yb", "Yb", "Yb", "Yb", "Yb", "Yb", "Yb", "Yb", "Yb"], "cartesian_positions_angstrom": [[-4.417, 7.63, -17.166], [-0.66, 4.363, -16.26], [-0.256, 0.162, -18.003], [-3.019, 9.807, -15.918], [-0.259, 8.497, -15.792], [-7.001, 7.727, -15.532], [-3.772, 5.464, -15.312], [1.65, 6.016, -15.19], [-1.215, 3.738, -13.457], [-6.296, 5.225, -13.321], [1.672, 3.675, -13.124], [-2.6, 6.238, -12.738], [-0.63, 8.477, -12.862], [-3.993, 8.976, -12.214], [1.878, 7.373, -11.832], [-4.717, 5.915, -11.471], [0.596, 1.155, -11.548], [1.754, 5.009, -11.058], [-2.004, 6.13, -10.362], [-4.261, 10.51, -9.551], [-4.018, 4.65, -9.391], [-5.6, 8.106, -9.542], [-0.152, 4.683, -9.484], [-2.088, 2.76, -9.488], [-1.988, 8.773, -9.567], [-4.212, 11.721, -7.317], [-4.112, 5.919, -7.203], [-0.041, 5.904, -7.264], [2.058, 7.231, -7.304], [-6.244, 7.15, -7.223], [-2.08, 7.336, -7.299], [-4.156, 4.554, -5.194], [-4.156, 10.455, -5.194], [0.0, 4.554, -5.194], [-2.078, 8.852, -5.194], [2.078, 2.951, -5.194], [-2.078, 2.951, -5.194], [-4.156, 5.901, -3.117], [-2.078, 7.249, -3.117], [4.156, 5.901, -3.117], [-6.233, 7.249, -3.117], [0.0, 5.901, -3.117], [2.078, 7.249, -3.117], [-4.156, 4.554, -1.039], [-4.156, 10.455, -1.039], [0.0, 4.554, -1.039], [-2.078, 8.852, -1.039], [2.078, 2.951, -1.039], [-2.078, 2.951, -1.039], [-4.156, 5.901, 1.039], [-2.078, 7.249, 1.039], [4.156, 5.901, 1.039], [-6.233, 7.249, 1.039], [0.0, 5.901, 1.039], [2.078, 7.249, 1.039], [-4.156, 4.554, 3.117], [-4.156, 10.455, 3.117], [0.0, 4.554, 3.117], [-2.078, 8.852, 3.117], [-6.233, 8.852, 3.117], [-2.078, 2.951, 3.117], [-4.156, 5.901, 5.194], [-2.078, 7.249, 5.194], [4.156, 5.901, 5.194], [-6.233, 7.249, 5.194], [0.0, 5.901, 5.194], [2.078, 7.249, 5.194], [-4.098, 10.433, 7.24], [-4.21, 4.508, 7.262], [0.012, 4.542, 7.245], [-6.19, 8.874, 7.218], [-2.11, 2.944, 7.314], [-2.075, 8.711, 7.382], [-4.154, 11.902, 9.195], [0.305, 5.853, 9.309], [-4.227, 5.733, 9.379], [-6.205, 7.296, 9.38], [-2.074, 7.029, 9.58], [2.183, 7.462, 9.606], [1.628, 3.576, 10.787], [-4.247, 10.549, 11.19], [-2.483, 8.803, 11.306], [-4.54, 4.249, 11.329], [-1.634, 4.2, 11.386], [1.698, 6.273, 12.463], [-6.315, 6.276, 12.547], [-0.483, 8.844, 13.914], [-3.495, 7.717, 13.725], [-1.072, 5.93, 13.741], [1.765, 3.278, 13.508], [-1.924, 2.169, 15.09], [-0.152, 3.943, 14.839], [-5.965, 4.975, 15.554], [-4.855, 11.129, 15.515], [0.093, 7.286, 17.229], [-2.918, 5.249, 16.067], [-2.959, 8.552, 16.716], [-5.959, 7.814, 16.082], [0.984, 4.456, 17.058], [1.234, 10.13, 18.845], [-0.744, 2.343, 18.041], [-6.005, 4.963, 18.75], [2.691, 4.044, 19.458], [-3.105, 7.166, 19.604], [-3.954, 12.726, 21.529], [0.636, 8.356, 21.088], [-6.083, 9.872, 23.875], [-0.686, 4.926, 21.151], [-2.677, 9.078, 22.692], [-0.273, 6.707, 24.605], [-4.311, 5.739, 23.426], [-1.292, 2.744, 24.55]]}, "structure_relaxed_in_r2scan": {"lattice_angstrom": [[4.156, 5.901, 0.0], [-8.311, 5.901, 0.0], [1.219, 0.039, 40.91]], "species": ["As", "As", "In", "Yb", "As", "Yb", "Yb", "Yb", "Yb", "As", "As", "As", "Yb", "Yb", "As", "Al", "Yb", "Al", "Al", "As", "As", "In", "As", "In", "In", "Al", "Al", "Al", "As", "As", "As", "As", "As", "As", "In", "In", "In", "Al", "As", "Al", "As", "Al", "As", "As", "As", "As", "In", "In", "In", "Al", "As", "Al", "As", "Al", "As", "As", "As", "As", "In", "In", "In", "Al", "As", "Al", "As", "Al", "As", "As", "As", "As", "In", "In", "In", "Al", "Al", "Al", "As", "As", "As", "In", "As", "Al", "As", "Yb", "Yb", "Yb", "Yb", "In", "As", "As", "As", "Al", "As", "Yb", "Yb", "Yb", "In", "Yb", "As", "As", "Yb", "Yb", "Yb", "Yb", "Yb", "Yb", "Yb", "Yb", "Yb", "Yb", "Yb", "Yb"], "cartesian_positions_angstrom": [[-4.24, 7.533, -16.731], [-0.351, 4.774, -16.377], [-0.293, 0.205, -17.223], [-3.446, 9.83, -15.258], [0.254, 8.756, -15.273], [-6.876, 8.461, -16.015], [-4.463, 5.572, -14.747], [1.647, 6.188, -14.815], [-1.345, 3.825, -13.835], [-6.397, 4.775, -12.82], [1.72, 3.638, -13.241], [-2.611, 6.289, -12.825], [-0.624, 8.368, -12.544], [-4.172, 8.799, -11.813], [2.01, 7.461, -11.955], [-4.796, 5.906, -11.254], [0.638, 1.166, -11.918], [1.778, 5.081, -11.153], [-2.199, 6.321, -10.419], [-4.39, 10.557, -9.525], [-3.957, 4.483, -9.359], [-6.272, 8.249, -9.517], [-0.227, 5.026, -9.636], [-1.75, 2.79, -9.573], [-2.144, 8.881, -9.407], [-4.201, 11.724, -7.318], [-4.123, 5.864, -7.26], [-0.008, 5.965, -7.3], [2.115, 7.284, -7.333], [-6.227, 7.116, -7.179], [-2.098, 7.297, -7.242], [-4.156, 4.554, -5.194], [-4.156, 10.455, -5.194], [0.0, 4.554, -5.194], [-2.078, 8.852, -5.194], [2.078, 2.951, -5.194], [-2.078, 2.951, -5.194], [-4.156, 5.901, -3.117], [-2.078, 7.249, -3.117], [4.156, 5.901, -3.117], [-6.233, 7.249, -3.117], [0.0, 5.901, -3.117], [2.078, 7.249, -3.117], [-4.156, 4.554, -1.039], [-4.156, 10.455, -1.039], [0.0, 4.554, -1.039], [-2.078, 8.852, -1.039], [2.078, 2.951, -1.039], [-2.078, 2.951, -1.039], [-4.156, 5.901, 1.039], [-2.078, 7.249, 1.039], [4.156, 5.901, 1.039], [-6.233, 7.249, 1.039], [0.0, 5.901, 1.039], [2.078, 7.249, 1.039], [-4.156, 4.554, 3.117], [-4.156, 10.455, 3.117], [0.0, 4.554, 3.117], [-2.078, 8.852, 3.117], [-6.233, 8.852, 3.117], [-2.078, 2.951, 3.117], [-4.156, 5.901, 5.194], [-2.078, 7.249, 5.194], [4.156, 5.901, 5.194], [-6.233, 7.249, 5.194], [0.0, 5.901, 5.194], [2.078, 7.249, 5.194], [-4.138, 10.454, 7.248], [-4.218, 4.508, 7.258], [-0.01, 4.576, 7.28], [-6.225, 8.873, 7.246], [-2.113, 2.939, 7.353], [-2.107, 8.741, 7.37], [-4.223, 11.911, 9.247], [0.143, 5.887, 9.4], [-4.211, 5.725, 9.407], [-6.228, 7.242, 9.365], [-2.13, 7.108, 9.522], [2.112, 7.464, 9.656], [1.545, 3.487, 10.801], [-4.306, 10.557, 11.237], [-2.523, 8.812, 11.302], [-4.496, 4.232, 11.353], [-1.682, 3.89, 11.699], [1.611, 6.052, 12.406], [-6.306, 6.199, 12.458], [-0.723, 8.681, 13.77], [-3.633, 7.521, 13.47], [-0.979, 5.832, 13.748], [1.836, 3.133, 13.534], [-2.043, 2.083, 14.681], [-0.137, 3.756, 14.813], [-6.1, 4.934, 15.235], [-4.874, 10.936, 15.278], [-0.073, 6.788, 16.577], [-3.18, 5.165, 15.486], [-2.951, 8.435, 16.372], [-5.987, 7.632, 16.051], [0.999, 4.15, 17.03], [1.328, 10.236, 18.18], [-1.042, 2.157, 17.568], [-5.731, 4.618, 18.254], [3.186, 4.307, 18.813], [-3.2, 7.048, 19.088], [-2.877, 13.219, 20.664], [0.68, 8.376, 20.275], [-5.95, 11.34, 22.183], [-0.478, 4.847, 19.835], [-2.916, 9.334, 21.907], [-0.215, 7.318, 23.82], [-4.192, 5.587, 22.472], [-0.962, 3.044, 23.319]]}}], "notes_on_the_results": {"notes": ["in cell 1 the two interfaces together are rich in the semiconductor's anions, as the search could choose among a face's endings and add atoms; a real contact with fewer to draw on could have another barrier", "in cell 1 none of the contact's atoms is clear of the semiconductor's, so the Fermi level is the reacted layer's, which needn't be a metal", "Yb's 4f shell is in the valence; the metal's lattice, and so the strain energy that the interface energy rests on, depends on how that shell is treated", "a thin film of so reactive a metal may not keep the strain whose energy is taken out of the interface energy, and that strain energy is worth about 0.01 J/m², or under 1% of the interface energy", "at electron barriers under 0.08 eV the Fermi level is inside r²SCAN's own conduction band, whose electrons may hold the barrier up", "in its cell the two crystals have mixed, so the interface isn't abrupt: the barrier there is that of the mixed layer found, and not of the contact's own crystal and face, and the interface energy includes the heat of that reaction, as far as this thin cell and short search let it go", "the search could add or remove atoms at the chemical potentials given, as if from a reservoir, and the interface energy includes what that gained; had the two crystals been their only source, with pure elements left over or the alloy's proportions shifted, the same cells would give −2.72 J/m², or less if those elements reacted in turn", "in cell 1 the thin contact has sheared, changed its structure or lost its order, as most atoms in its middle have left its crystal's sites, and the interface energy includes what that gained", "the learned potential has this contact's own cell up to 9% from r²SCAN's, so its choice of cells is less sure"]}, "run_times": ["structure search with the learned potential PET-MAD (112 atoms): 458 s on 16 vCPUs (Intel Xeon).", "r²SCAN relaxation in our DFT code (112 atoms): 3,304 s on 16 vCPUs (AMD EPYC).", "r²SCAN single point in our DFT code (112 atoms): 2,465 s on 16 vCPUs (Intel Xeon).", "r²SCAN relaxation of the bulk contact, strained and unstrained, in our DFT code (1 atoms): 37 s on 4 vCPUs (Intel Xeon)."]}